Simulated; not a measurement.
{"material": "amorphous SiO₂/largely crystalline HfO₂ with an oxide layer of 75% Li and 25% V", "family": "dipole layers between amorphous silica and largely crystalline hafnia", "design": {"dopant": "V", "codopant": "Li", "share": 75}, "added_cations_1e14_per_cm2": {"Li": 5.44, "V": 1.81}, "method": "Learned potentials made this structure. NEP89 quenched the two films, and PET-MAD relaxed them, and then, with every mass set to 25 u, melted the middle of the stack at 5000 K, held it at 3200 K for 4.5 ps, cooled it to 1400 K in 9 ps and then to 100 K, and relaxed it. r²SCAN at 500 eV (PAW, Γ point, dipole correction) then relaxed it for up to 12 steps, towards 0.12 eV/Å. Atoms tagged 0 stayed where the potentials put them, and those tagged 2 moved as one body. The undoped stacks' and crystalline oxides' values were calculated beforehand in the DFT code, with the same PAW files. A threshold shift is the vacuum step of a blank, which is the same stack with a layer of HfO₂, less this stack's.", "check_against_measurements": "This method missed its check: for six elements, differences between mean shifts were 0.32 V off, where 0.25 was allowed and predicting no change gives 0.44. That supports a large change's direction, and not its size. The other quantities are unchecked. No measured shift was compared for Li. No measured shift was compared for V.", "limits": "There is no silicon channel, gate metal or fixed charge, and the layer was put at the interface by hand. The potentials have no explicit long-range electrostatics. PET-MAD's energies favour large dipoles more than r²SCAN's do, so it probably exaggerates differences between layers. The slab's free faces can set its gap. The melt's height is fixed by an assumed volume for each oxide, which the added thickness mostly repeats.", "note": "This is one small glass. Its step scatters from glass to glass by 0.6 to 1.2 V, depending on the layer, so only the mean of many is a prediction. A state's shares are as the DFT code divides it among the atoms, and another division would give other shares.", "zero_of_the_shifts": "The blank only adds HfO₂ to HfO₂, which should shift nothing, yet its vacuum step lies 0.26 ± 0.05 V from that of the stack with no layer, for an unknown cause. So the zero of these shifts is unsure by about that much, and those from the blank were mostly more negative than the measured ones.", "threshold_shift_of_all_cells_V": {"mean": -0.813, "standard_error": 0.087, "cells": 126, "mean_from_the_stack_with_no_layer": -0.547}, "r2SCAN": {"vacuum_step_hafnia_less_silica_eV": -0.557, "slab_gap_eV": 2.197, "highest_filled_state_shares": {"Si": 0.0, "O": 0.95, "Hf": 0.05, "Li": 0.0, "V": 0.0}, "lowest_empty_state_shares": {"Si": 0.02, "O": 0.22, "Hf": 0.0, "Li": 0.01, "V": 0.75}, "threshold_shift_V": -1.238, "largest_force_left_eV_per_angstrom": 0.478, "dopants": {"Li": {"effective_coordination_number": 2.95, "oxygen_bond_angstrom": 2.028, "share_of_its_oxygens_on_Si": 0.8, "share_of_its_oxygens_on_Hf": 0.33}, "V": {"effective_coordination_number": 4.22, "oxygen_bond_angstrom": 1.769, "share_of_its_oxygens_on_Si": 0.4, "share_of_its_oxygens_on_Hf": 0.5}}, "Si_O_Si_bridges": 41, "oxygens_on_one_Si": 13, "O_O_bonds": 0}, "structure_from_the_learned_potentials": {"cell_angstrom": [10.5, 10.5, 28.0], "elements": "Si O O Si O O Si O O O O O O O O O O O Si Si O Si O O O O Si Si O O Si O O Si Si O Si O Si Si O O O O Si Si O O O O O O O Si Si O O O Si Si Si O O Si O O O Si O O O Si O O O O Hf O O O O Hf O O O O Hf O O O O O O Hf O Hf O O Hf O O O O Hf Hf Hf Hf Hf O Hf Hf Hf Hf O Hf Hf Hf O Hf O O O O Hf O Hf O O O O O O O O O O Hf O O Hf O Hf O O Li V Li O O O O Li O O O Li V Li Li O", "tags": "0010011010001101100100001001101110110010011110000110110111001001011101011112112111121122221212222122122211212111212211221112211122121222112221121111111111111111", "positions_angstrom": [[9.808, 4.388, 6.129], [6.827, 3.411, 7.923], [8.171, 8.122, 16.737], [0.954, 9.727, 6.576], [6.502, 7.398, 5.58], [5.01, 6.667, 9.927], [2.976, 4.486, 9.291], [2.878, 5.903, 8.485], [8.443, 7.552, 9.918], [0.759, 0.532, 5.591], [5.803, 4.938, 6.132], [9.678, 7.114, 7.584], [5.233, 5.939, 12.504], [6.852, 9.839, 14.94], [9.866, 4.404, 7.744], [3.034, 8.195, 9.66], [10.021, 1.225, 12.243], [4.779, 7.23, 7.417], [6.358, 0.833, 6.564], [8.96, 0.365, 11.334], [8.28, 4.0, 5.735], [10.03, 7.358, 6.021], [0.396, 3.266, 5.636], [7.738, 0.859, 7.463], [3.241, 3.974, 15.293], [0.888, 8.255, 5.895], [6.811, 3.658, 6.326], [9.554, 7.85, 11.059], [2.048, 10.053, 11.188], [4.859, 0.7, 7.28], [10.413, 3.567, 8.979], [2.076, 7.813, 12.449], [5.581, 1.252, 13.535], [3.263, 0.778, 7.715], [5.792, 3.236, 9.241], [3.444, 4.78, 10.83], [3.914, 7.117, 8.76], [10.159, 9.804, 7.598], [6.544, 0.922, 14.819], [6.037, 6.415, 6.776], [4.265, 3.652, 8.742], [8.468, 4.39, 13.224], [6.115, 4.338, 10.458], [1.5, 3.797, 9.1], [4.971, 5.434, 11.03], [0.844, 1.93, 6.441], [7.196, 6.24, 7.934], [6.655, 10.052, 5.583], [10.175, 5.834, 5.454], [1.616, 2.126, 11.094], [9.414, 3.228, 10.09], [2.39, 1.992, 7.004], [0.513, 8.016, 10.384], [2.707, 0.975, 10.822], [7.415, 8.677, 5.978], [9.125, 9.274, 11.748], [6.716, 4.202, 15.221], [3.13, 0.962, 9.276], [9.21, 0.554, 8.11], [8.287, 7.394, 8.352], [0.68, 2.42, 12.381], [6.299, 2.237, 5.72], [8.869, 8.301, 5.333], [1.991, 8.447, 10.946], [10.222, 1.77, 7.641], [7.827, 1.94, 14.537], [7.564, 1.041, 11.752], [8.094, 3.556, 14.633], [7.6, 8.695, 7.62], [9.168, 0.431, 9.711], [2.43, 9.941, 7.244], [9.894, 5.212, 12.919], [4.992, 3.264, 17.871], [9.49, 3.697, 15.454], [6.469, 5.592, 19.016], [6.486, 9.072, 22.656], [6.467, 4.525, 17.248], [10.002, 0.155, 19.111], [2.988, 9.075, 22.657], [0.75, 7.362, 16.396], [3.003, 5.586, 18.963], [10.0, 9.01, 16.738], [6.48, 0.427, 18.784], [4.733, 6.669, 20.653], [5.913, 1.815, 9.987], [6.532, 8.114, 18.652], [4.731, 2.671, 22.229], [9.984, 6.633, 22.614], [1.235, 9.394, 20.844], [2.985, 3.82, 22.667], [7.862, 3.151, 17.868], [6.482, 1.378, 22.6], [2.646, 2.463, 17.955], [2.985, 0.009, 21.124], [1.227, 1.423, 20.644], [6.487, 0.01, 21.127], [4.731, 1.419, 20.644], [8.241, 5.58, 17.087], [9.986, 0.013, 21.13], [9.986, 9.077, 22.662], [9.953, 5.456, 19.028], [4.736, 9.392, 20.838], [8.235, 1.422, 20.648], [4.736, 7.925, 22.234], [1.292, 1.075, 18.552], [8.435, 1.36, 18.526], [1.232, 2.671, 22.234], [3.197, 4.263, 17.214], [6.48, 3.82, 22.657], [1.177, 6.655, 18.371], [8.214, 6.965, 18.544], [9.751, 4.19, 17.38], [8.238, 7.926, 22.235], [3.544, 0.452, 16.456], [6.483, 5.26, 21.133], [2.983, 5.261, 21.14], [4.692, 7.123, 18.521], [0.278, 4.006, 12.267], [1.235, 7.927, 22.239], [9.983, 1.381, 22.605], [2.771, 7.99, 18.155], [3.109, 0.168, 19.027], [4.78, 5.799, 16.986], [9.985, 5.263, 21.14], [8.238, 6.671, 20.652], [1.198, 7.681, 14.372], [10.044, 7.968, 18.548], [5.95, 1.128, 16.364], [8.236, 4.145, 20.847], [8.239, 9.394, 20.842], [1.197, 4.886, 17.156], [2.985, 6.632, 22.61], [8.583, 0.126, 16.973], [2.981, 1.378, 22.595], [1.234, 4.147, 20.852], [6.488, 6.63, 22.605], [6.756, 9.55, 16.977], [10.466, 9.154, 14.676], [4.73, 4.142, 20.842], [8.233, 2.674, 22.234], [9.982, 3.822, 22.666], [4.6, 1.323, 18.1], [10.287, 2.42, 18.125], [1.231, 6.674, 20.656], [0.069, 0.527, 14.098], [3.039, 9.358, 16.767], [5.379, 7.846, 12.228], [5.588, 9.772, 11.556], [2.826, 8.606, 15.273], [9.513, 6.524, 12.006], [0.323, 5.836, 14.091], [3.112, 2.242, 14.446], [4.769, 8.879, 17.176], [1.251, 10.072, 17.151], [3.975, 1.387, 11.7], [7.926, 3.485, 11.236], [5.719, 0.87, 11.719], [4.937, 4.936, 14.217], [1.252, 4.034, 14.81], [1.303, 2.141, 13.826]]}, "structure_after_r2SCAN": {"cell_angstrom": [10.5, 10.5, 28.0], "elements": "Si O O Si O O Si O O O O O O O O O O O Si Si O Si O O O O Si Si O O Si O O Si Si O Si O Si Si O O O O Si Si O O O O O O O Si Si O O O Si Si Si O O Si O O O Si O O O Si O O O O Hf O O O O Hf O O O O Hf O O O O O O Hf O Hf O O Hf O O O O Hf Hf Hf Hf Hf O Hf Hf Hf Hf O Hf Hf Hf O Hf O O O O Hf O Hf O O O O O O O O O O Hf O O Hf O Hf O O Li V Li O O O O Li O O O Li V Li Li O", "tags": "0010011010001101100100001001101110110010011110000110110111001001011101011112112111121122221212222122122211212111212211221112211122121222112221121111111111111111", "positions_angstrom": [[9.808, 4.388, 6.129], [6.827, 3.411, 7.923], [8.865, 8.202, 16.325], [0.954, 9.727, 6.576], [6.502, 7.398, 5.58], [4.979, 6.67, 9.922], [2.983, 4.492, 9.29], [2.878, 5.903, 8.485], [8.523, 7.62, 9.898], [0.759, 0.532, 5.591], [5.803, 4.938, 6.132], [9.678, 7.114, 7.584], [5.249, 5.964, 12.489], [7.261, 9.861, 14.492], [9.866, 4.404, 7.744], [3.116, 8.336, 9.458], [10.084, 1.312, 12.162], [4.779, 7.23, 7.417], [6.358, 0.833, 6.564], [9.055, 0.36, 11.318], [8.28, 4.0, 5.735], [10.03, 7.358, 6.021], [0.396, 3.266, 5.636], [7.738, 0.859, 7.463], [3.822, 3.924, 14.784], [0.888, 8.255, 5.895], [6.811, 3.658, 6.326], [9.727, 7.909, 10.95], [2.185, 10.076, 11.205], [4.859, 0.7, 7.28], [10.437, 3.599, 8.983], [2.507, 7.748, 12.154], [5.707, 1.297, 13.385], [3.263, 0.778, 7.715], [5.796, 3.263, 9.231], [3.444, 4.781, 10.826], [3.914, 7.117, 8.76], [10.159, 9.804, 7.598], [6.915, 0.936, 14.425], [6.037, 6.415, 6.776], [4.265, 3.652, 8.742], [8.774, 4.463, 12.871], [6.112, 4.37, 10.438], [1.521, 3.818, 9.032], [4.957, 5.463, 11.033], [0.844, 1.93, 6.441], [7.196, 6.24, 7.934], [6.655, 10.052, 5.583], [10.175, 5.834, 5.454], [1.605, 2.061, 10.83], [9.444, 3.338, 10.116], [2.39, 1.992, 7.004], [0.668, 8.109, 10.245], [2.804, 1.002, 10.792], [7.415, 8.677, 5.978], [9.36, 9.294, 11.713], [7.135, 4.155, 14.824], [3.275, 0.912, 9.272], [9.21, 0.554, 8.11], [8.287, 7.394, 8.352], [0.831, 2.416, 12.202], [6.299, 2.237, 5.72], [8.869, 8.301, 5.333], [2.156, 8.516, 10.777], [10.222, 1.77, 7.641], [8.157, 1.933, 14.014], [7.567, 0.793, 11.654], [8.477, 3.51, 14.202], [7.6, 8.695, 7.62], [9.222, 0.467, 9.697], [2.43, 9.941, 7.244], [10.23, 5.258, 12.71], [5.606, 3.308, 17.46], [9.907, 3.595, 14.956], [7.118, 5.628, 18.508], [7.16, 9.086, 22.117], [7.086, 4.525, 16.812], [10.656, 0.112, 18.496], [3.662, 9.089, 22.119], [1.355, 7.451, 16.057], [3.652, 5.588, 18.433], [10.639, 9.187, 16.541], [7.156, 0.403, 18.32], [5.407, 6.683, 20.115], [5.931, 1.821, 9.931], [7.156, 8.115, 18.149], [5.405, 2.685, 21.691], [10.658, 6.647, 22.076], [1.909, 9.408, 20.306], [3.659, 3.834, 22.128], [8.508, 3.202, 17.426], [7.156, 1.392, 22.062], [3.308, 2.451, 17.396], [3.659, 0.023, 20.585], [1.901, 1.437, 20.106], [7.161, 0.024, 20.589], [5.405, 1.433, 20.105], [8.864, 5.603, 16.542], [10.66, 0.027, 20.592], [10.66, 9.091, 22.124], [10.597, 5.439, 18.485], [5.41, 9.406, 20.3], [8.909, 1.436, 20.11], [5.41, 7.939, 21.695], [1.966, 1.123, 18.019], [9.078, 1.406, 17.996], [1.906, 2.685, 21.696], [3.818, 4.263, 16.689], [7.154, 3.834, 22.118], [1.826, 6.653, 17.903], [8.855, 6.968, 18.025], [10.387, 4.21, 16.813], [8.912, 7.94, 21.696], [4.265, 0.407, 15.965], [7.157, 5.274, 20.595], [3.658, 5.275, 20.601], [5.326, 7.119, 17.979], [0.638, 4.041, 12.123], [1.91, 7.941, 21.701], [10.657, 1.395, 22.066], [3.427, 8.017, 17.658], [3.764, 0.185, 18.512], [5.398, 5.783, 16.447], [10.659, 5.277, 20.602], [8.912, 6.685, 20.114], [1.593, 7.75, 14.1], [10.686, 7.965, 18.194], [6.576, 1.18, 16.024], [8.91, 4.159, 20.309], [8.913, 9.408, 20.303], [1.827, 4.907, 16.614], [3.659, 6.646, 22.072], [9.181, 0.224, 16.404], [3.655, 1.392, 22.057], [1.908, 4.161, 20.314], [7.162, 6.644, 22.066], [7.376, 9.55, 16.51], [10.96, 9.258, 14.408], [5.404, 4.156, 20.304], [8.907, 2.688, 21.696], [10.656, 3.836, 22.128], [5.259, 1.366, 17.674], [10.929, 2.438, 17.579], [1.905, 6.688, 20.118], [0.384, 0.61, 13.96], [3.718, 9.344, 16.235], [4.859, 7.863, 12.506], [5.394, 9.831, 11.364], [3.42, 8.607, 14.721], [9.793, 6.524, 11.778], [0.653, 5.932, 13.846], [3.729, 2.131, 13.764], [5.427, 8.77, 16.587], [1.972, 10.141, 16.632], [3.996, 1.55, 11.706], [8.026, 4.036, 11.078], [5.75, 0.869, 11.567], [5.356, 4.954, 14.073], [1.962, 4.016, 14.217], [1.637, 2.083, 13.538]]}, "run_times": ["melt and quench of 2 cells with the learned potential PET-MAD, 64 runs (160 atoms): 2,052 to 5,844 s each on 4 vCPUs (AMD EPYC, Intel Xeon).", "r²SCAN relaxation, 127 runs (160 atoms): 99 to 671 s each on 16 vCPUs (AMD EPYC, Intel Xeon).", "HSE06 single point, 4 runs (160 atoms): 463 to 882 s each on 16 vCPUs (AMD EPYC, Intel Xeon)."]}